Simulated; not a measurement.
{"formula": "Sr2ZrO4", "space_group": "I4/mmm", "property": "large polarons", "method": {"name": "r²SCAN, by Fröhlich's model and Feynman's solution of it, from the band masses, the Born charges and the vibrations at Γ", "program": "dft", "known_error": "In our tests on six simple semiconductors and halides, the electrons' coupling lay within 20% of the value that follows from measurements in five (listed by Devreese, arXiv:cond-mat/0004497) and was half of it in CuCl (whose measured phonon we took from memory), and holes, edges of d or f bands and compounds of Pb, Bi or Po weren't tested."}, "notes": ["Masses are in electron masses, at the polar phonons' energy from each band edge, and α is the Fröhlich coupling. The model leaves out short-range forces, which can trap a carrier whatever its α.", "Here k is in the reciprocal vectors of the cell that is given.", "The remaining notes are on the crystal's structure and ground state.", "The gap in r²SCAN is typically 20 to 30% too narrow, by our tests."], "caution": "Some of these results are doubtful; see the notes after them.", "structure": {"cell": {"a": 4.12, "c": 12.752}, "sites": [["Sr", "4e", 0, 0, 0.3528], ["Zr", "2a", 0, 0, 0], ["O", "4c", 0, 0.5, 0], ["O", "4e", 0, 0, 0.1653]], "relaxed_in": "r²SCAN", "starting_structure": "a calculated one from the Materials Project"}, "values": {"electron_frohlich_coupling": 3.92, "electron_polaron_binding_meV": 203, "electron_polaron_mass_m_e": 2.3, "hole_frohlich_coupling": 5.95, "hole_polaron_binding_meV": null, "hole_polaron_mass_m_e": null, "mean_longitudinal_polar_phonon_meV": 50}, "ground_state": {"method": "r²SCAN", "program": "dft", "energy_above_hull_meV_per_atom": 34, "magnetic_order": "none"}, "notes_on_the_results": {"notes": ["ε∞ is 3.88 and ε₀ is too large to be sure of, and 1/ε∞ − 1/ε₀, as a mean over directions, is 0.253. The longitudinal polar modes that screen most lie between 15 and 91 meV. One mean stands for them only roughly.", "Electrons, at Γ: the conductivity mass is 0.56, and α uses ⟨√m⟩² = 0.77. Summed over the polar modes, α is 3.92, and with a mean phonon of 49 meV the length √(ħ/2mω) is 10.1 Å. The polaron is bound by 203 meV, and its mass is 2.3. With the band's anisotropy, the coupling adds to the polaron's mass, to first order, as α = 5.40 would in a round band. By direction and band, the masses run from about 0.37 to 21 or more, so one mass stands for them only roughly. The band is no ellipsoid, and by a rough estimate its warping could change the polaron's mass by a tenth to a fifth. At 0.49 Å⁻¹ from this edge the band is still within 0.04 eV of it, so these carriers' values are rough.", "Holes, at the zone-boundary point k = (0.5, 0.5, 0): the conductivity mass is 1.6, and α uses ⟨√m⟩² = 1.8. Summed over the polar modes, α is 5.95, and with a mean phonon of 50 meV the length √(ħ/2mω) is 6.5 Å. The polaron is bound by 335 meV, and its mass is 14. With the band's anisotropy, the coupling adds to the polaron's mass, to first order, as α = 6.96 would in a round band. By direction and band, the masses run from about 0.98 to 6.3 or more, so one mass stands for them only roughly. The polaron's binding and mass count as no value, since so strongly coupled a carrier may well trap itself and hop, which a large polaron's model doesn't describe. Another valley at Γ, 0.13 eV further from the gap, is left out.", "Each band within 0.12 eV of an edge is calculated out to 0.4 Å⁻¹ from it, and interpolated smoothly between the calculated directions. The conductivity mass is from the carriers' mean squared speed in those bands, by Boltzmann's weights. Their kT is set to two fifths of the phonons' energy, so that a parabolic band's current would be carried at that energy.", "For the coupling and the range of masses, a band is taken as a parabola in each direction, which understates α and the polaron's mass where it flattens further out. Where it doesn't reach the phonons' energy, the parabola is fitted where it comes nearest to that, and is rough. In the coupling, a split-off band counts by its Boltzmann factor at 300 K, or is left out if it's over 0.04 eV away and flat in some direction. A polaron's mass is the conductivity mass times the factor that Feynman's whole solution gives for the ellipsoid that best fits its band.", "The lowest vibration at Γ, at 24 cm⁻¹, is too near zero to tell whether the crystal would distort.", "The remaining notes are on the crystal's structure and ground state.", "Another structure of this formula, one built by analogy in space group P4_2/ncm, lies 20 meV per atom below the crystal."]}, "run_times": {"this_property": ["r²SCAN DFPT Γ-point phonons, permittivity and Born charges with their ground state (7 atoms, 100 k-points, further k-points of its own for the field's response): 36 s on 4 vCPUs (AMD EPYC).", "r²SCAN single point with band energies, 4 runs (7 atoms, 100 k-points): from 6 s (bands at 3 k-points) to 9 s (bands at 42 k-points) on 4 vCPUs (AMD EPYC), summing to 30 s.", "r²SCAN single point with band energies (7 atoms, 100 k-points, bands at 169 k-points): 13 s on 4 vCPUs (Intel Xeon).", "Together these used 5.3 vCPU-minutes."]}}